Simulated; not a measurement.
{"formula": "Y3MgAu4", "space_group": "R-3m", "property": "relaxed structure and formation energy", "method": {"name": "r²SCAN", "program": "our DFT code", "known_error": "On alloys and other crystals with few anions or none in our tests, it missed measured formation enthalpies by 0.05 eV per atom and volumes by 1.5% on average. Its competing phases and elements may have used any of our builds. Put on one zero, their energies agreed within 0.13 meV per atom in nine of ten, but about one magnetic run in fifty ended in another state."}, "notes": ["A learned potential took the relaxation's first steps, and DFT finished it. No distortion of lower symmetry was looked for, except any that an order of spins or orbitals brings, so the crystal may be unstable against one.", "The values with spin–orbit coupling rest on a further run, with no atom moved. All the others leave it out. In our tests on six compounds, our DFT code and VASP differed by 0.01 eV per atom on average in the coupling's effect on the formation energy.", "The hull is built from a list of measured and predicted phases of these elements, in the same method. Most of those were relaxed by a learned potential and then loosely by DFT, which in a few left the potential's cell as it was.", "In our tests the cohesive energies of 22 transition metals missed by 0.4 eV per atom on average, and a compound carries its elements' errors in proportion.", "The states at the Fermi level are averaged over about 0.1 eV.", "A label such as Y1 counts that element's sites, in the structure's order.", "The formation energy is relative to hcp Y (ferromagnetic in r²SCAN, unlike the real metal; the moments lower that metal by about 40 meV per Y atom), hcp Mg and fcc Au.", "Our list of phases has no other structure of this formula, so none was compared."], "values": {"formation_energy_eV_per_atom": -0.861, "energy_above_hull_meV_per_atom": 27, "cohesive_energy_eV_per_atom": 4.33, "band_gap_eV": 0.0, "states_at_fermi_level_per_eV_per_atom": 0.45, "unenhanced_sommerfeld_coefficient_mJ_per_K2_per_mol_of_atoms": 1.05, "density_g_per_cm3": 10.21, "volume_Å3_per_atom": 21.94, "magnetic_order": "none", "formation_energy_with_spin_orbit_eV_per_atom": -0.882, "band_gap_with_spin_orbit_eV": 0.0, "states_at_fermi_level_with_spin_orbit_per_eV_per_atom": 0.48, "dimensions_of_bonding": 3, "is_polar": false, "nearest_neighbours_Å": {"Y–Au": 2.98, "Mg–Au": 3.07}, "neighbours": {"Y1": "8 Au (2 at 3.00 and 6 at 3.03 Å) and 6 Y at 3.61 Å", "Y2": "8 Au (1 at 2.98, 3 at 2.99 and 4 at 3.13 Å), 3 Mg at 3.45 Å and 3 Y at 3.61 Å", "Mg": "8 Au (6 at 3.07 and 2 at 3.14 Å) and 6 Y at 3.45 Å", "Au1": "5 Y (1 at 2.98, 3 at 2.99 and 1 at 3.00 Å), 3 Mg at 3.07 Å and 6 Au (3 at 3.54 and 3 at 3.60 Å)", "Au2": "7 Y (3 at 3.03 and 4 at 3.13 Å), 1 Mg at 3.14 Å and 6 Au (3 at 3.44 and 3 at 3.54 Å)"}, "lowest_mixture_of_other_formulas": [{"formula": "YAu", "space_group": "Cmcm", "share_of_atoms": 0.5, "formation_energy_eV_per_atom": -0.957, "structure_is_from": "the Materials Project"}, {"formula": "YMgAu2", "space_group": "P6_3/mmc", "share_of_atoms": 0.5, "formation_energy_eV_per_atom": -0.819, "structure_is_from": "OQMD"}], "energy_above_that_mixture_meV_per_atom": 27}, "structure": {"cell": {"a": 4.98, "c": 24.512}, "sites": [["Y", "3a", 0, 0, 0], ["Y", "6c", 0, 0, 0.2442], ["Mg", "3b", 0, 0, 0.5], ["Au", "6c", 0, 0, 0.1225], ["Au", "6c", 0, 0, 0.3719]], "relaxed_in": "r²SCAN", "before_relaxation": {"source": "a calculated one from the Alexandria database", "space_group": "R-3m", "cell": {"a": 5.009, "c": 24.704}, "sites": [["Y", "3a", 0, 0, 0], ["Y", "6c", 0, 0, 0.245], ["Mg", "3b", 0, 0, 0.5], ["Au", "6c", 0, 0, 0.123], ["Au", "6c", 0, 0, 0.3723]]}}, "notes_on_the_results": {"notes": ["The relaxed crystal is itself among the listed phases, one from Alexandria.", "No lower state came from starting with parallel spins."]}, "run_times": {"relaxation_and_ground_state": ["The learned potential PET-MAD, first guess at the structure, which DFT may not use (8 atoms): 15 s on 4 vCPUs (AMD EPYC).", "Our DFT code, r²SCAN single point, 5 runs (8 atoms): from 7 s (196 k-points, light settings) to 14 s (196 k-points, spin-polarised, light settings) on 4 vCPUs (AMD EPYC), summing to 54 s.", "Our DFT code, r²SCAN relaxation (8 atoms, 256 k-points, 5 steps): 10 s on 16 vCPUs (AMD EPYC).", "Our DFT code, r²SCAN single point with band energies (8 atoms, 256 k-points, bands at 150 k-points): 9 s on 16 vCPUs (AMD EPYC).", "Our DFT code, r²SCAN single point with density of states (8 atoms, 108 k-points, 864-point k-mesh for the density of states): 15 s on 4 vCPUs (AMD EPYC).", "Our DFT code, r²SCAN+SOC single point with density of states (8 atoms, 108 k-points, 864-point k-mesh for the density of states): 15 s on 16 vCPUs (AMD EPYC).", "Together these used 15 vCPU-minutes."]}}